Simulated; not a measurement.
{"formula": "Zn2WO4", "space_group": "C2/c", "property": "band gap under pressure", "method": {"name": "r²SCAN+U (U = 3 eV on W), from cells of slightly less and more volume with the shape and atoms relaxed, at 0 K", "program": "dft", "known_error": "In our tests of r²SCAN on nine mostly stiff crystals without moments, the gap's dE/d ln V was on average 1.0 eV from the measured one and its dE/dP 7 meV per GPa, though a soft crystal's error per GPa can be many times that."}, "notes": ["The slopes leave out spin–orbit coupling, which can change them.", "The remaining notes are on the crystal's structure and ground state.", "In our tests on oxides, the gap in r²SCAN with a U missed measured ones by 0.5 eV on average, and was about as often too wide as too narrow."], "caution": "Some of these results are doubtful; see the notes after them.", "structure": {"cell": {"a": 7.931, "b": 10.896, "c": 4.792, "beta": 115.26}, "sites": [["Zn", "8f", 0.1431, 0.1197, 0.4663], ["W", "4e", 0, 0.6028, 0.25], ["O", "8f", 0.1516, 0.4501, 0.1587], ["O", "8f", 0.1515, 0.2948, 0.6766]], "relaxed_in": "r²SCAN+U (U = 3 eV on W)", "starting_structure": "a calculated one from the Open Quantum Materials Database"}, "values": {"gap_slope_with_pressure_meV_per_GPa": null, "gap_slope_with_log_volume_eV": null, "least_direct_gap_slope_with_log_volume_eV": null, "hydrostatic_bulk_modulus_GPa": 82.3}, "ground_state": {"method": "r²SCAN+U", "program": "dft", "energy_above_hull_meV_per_atom": 133, "band_gap_eV": 1.48, "band_gap_with_spin_orbit_eV": 1.42, "magnetic_order": "none"}, "notes_on_the_results": {"notes": ["With 2% less and more volume (steps of 0.02 in ln V), and the shape and atoms relaxed, the pressure changes by +1.73 and −1.56 GPa, which is a bulk modulus of 82.3 GPa. Each 1% of volume changes a by 0.34%, b by 0.62% and c by 0.17%, and the angles too.", "The r²SCAN+U gap changes by −64 meV when squeezed and by +79 meV when stretched. Those make no single slope. The squeezed side alone gives a dE/d ln V of 3.20 eV and the stretched side 3.97, and neither counts as a result.", "The least direct gap changes by −64 meV when squeezed and by +79 meV when stretched. Those make no single slope. The squeezed side alone gives a dE/d ln V of 3.21 eV and the stretched side 3.97, and neither counts as a result.", "The remaining notes are on the crystal's structure and ground state.", "The lowest calculated mixture of competing phases rests on the fitted energy of W, with which that metal's compounds are usually off by 0.1 eV for each of its atoms, and seldom by over 0.3. Alloys and other metal-rich compounds of W are left out in r²SCAN+U, and one of them might lower the mixture."]}, "run_times": {"this_property": ["r²SCAN+U relaxation in a fixed cell, 7 runs (14 atoms, 200 k-points): from 15 s (2 steps) to 38 s (4 steps) on 16 vCPUs (AMD EPYC), summing to 3.1 min.", "r²SCAN+U single point with band energies, 3 runs (14 atoms, 200 k-points, bands at 55 k-points): 11 to 12 s each on 16 vCPUs (AMD EPYC), summing to 35 s.", "Together these used 58 vCPU-minutes."]}}